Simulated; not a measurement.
{"formula": "YIr2CuB", "space_group": "P4/mmm", "property": "plasma frequency and Fermi velocity", "method": {"name": "r²SCAN", "program": "The DFT code and BoltzTraP2 26.3.1", "known_error": "In our tests on 28 metals, its plasma frequencies missed the measured ones by 13% in the median and were mostly too high, most of all in the magnets Fe and FeSn, at 1.7 and 2.6 times the measured."}, "notes": ["BoltzTraP2 interpolated the bands from 252 irreducible k-points. The sums over the Fermi surface are at 300 K, without spin–orbit coupling. The plasma frequency is Drude's, unscreened. All electrons are taken to have one mean free path λ, which isn't calculated. Correlations that make electrons heavier are left out."], "structure": {"cell": {"a": 4.186, "c": 4.168}, "sites": [["Y", "1a", 0, 0, 0], ["Ir", "2e", 0, 0.5, 0.5], ["Cu", "1c", 0.5, 0.5, 0], ["B", "1d", 0.5, 0.5, 0.5]], "relaxed_in": "r²SCAN", "starting_structure": "a calculated one from the Alexandria database"}, "values": {"plasma_frequency_eV": 3.82, "rms_fermi_velocity_1e5_m_per_s": 7.49, "resistivity_times_mean_free_path_1e-16_ohm_m2": 25.8, "lowest_plasma_frequency_eV": 3.24, "highest_plasma_frequency_eV": 4.78, "resistivity_times_mean_free_path_along_best_axis_1e-16_ohm_m2": 17.2, "resistivity_times_mean_free_path_along_worst_axis_1e-16_ohm_m2": 34.5}, "ground_state": {"method": "r²SCAN", "program": "dft", "energy_above_hull_meV_per_atom": 106, "magnetic_order": "none"}, "notes_on_the_results": {"notes": ["The plasma frequency is 3.24 eV in the ab plane and 4.78 along c, with a root mean square of 3.82. On their own k-mesh, these sums have 0.15 states per eV and atom at the Fermi level.", "The resistivity times λ is 34.5 × 10⁻¹⁶ Ω m² in the ab plane and 17.2 along c, with a harmonic mean of 25.8."]}, "run_times": {"this_property": ["r²SCAN single point with band energies, 3 runs (5 atoms, 588 k-points): from 6 s (bands at 105 k-points) to 19 s (bands at 320 k-points) on 4 vCPUs, summing to 33 s.", "BoltzTraP2, band interpolation and Boltzmann transport, 2 runs (5 atoms, 3 bands): 5 s (252 irreducible k-points) and 6 s (105 irreducible k-points) on 4 vCPUs (AMD EPYC).", "Together these used 2.9 vCPU-minutes."]}}